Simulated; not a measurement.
{"series": "added X (9.5 per nm², or 1/2 for each (1×1) cell of the unreconstructed face), on bare Co(0001)", "what_changes": "the halogen X", "about": "These values are gathered from the members' own records, and the series may have further members that aren't given here. A pair of members is compared in the methods that have both. The methods disagree on it if two put it in opposite orders, each by more than any stated margin, and it's otherwise too close to tell if one is within that margin. Signs are counted likewise. A percentage is null where the mean size is within the margin. Agreement between methods doesn't show that they're right.", "quantities": [{"quantity": "the mean energy of 1/2 X₂(g) → X(surface), in eV", "methods_and_checks": ["r²SCAN+rVV10, on the lowest structures that a search on learned potentials and DFT's relaxations found. A mean or a change counts from the starting surface. The cell keeps the untreated lattice, so a modified layer can be strained. Energies have no zero-point, thermal or spin–orbit terms, and none is a barrier. Against measurements, r²SCAN+rVV10 overbound atoms on metals by a mean 12% of their bonds (28% for halogens), where RPBE erred by 5%, and its shifts of levels were off by 38%. Both missed our marks."], "members": [{"member": "F", "note": "The added atoms lie on the surface, and break none of its back bonds. Its own record lists a doubt.", "r²SCAN+rVV10": -3.69, "RPBE": -2.76, "rev-vdW-DF2": -3.13}, {"member": "Cl", "note": "The added atoms lie on the surface, and break none of its back bonds.", "r²SCAN+rVV10": -2.29, "RPBE": -1.39, "rev-vdW-DF2": -1.94}], "agreement": {"margin": 0.03, "RPBE against r²SCAN+rVV10": {"on_each_member's_sign": {"agree": 2, "disagree": 0}, "on_each_pair's_order": {"agree": 1, "disagree": 0}, "mean_difference": 0.915, "mean_absolute_difference_as_percent_of_the_mean_size": 30.6, "mean_absolute_difference_in_changes_between_members_as_percent_of_their_mean_size": 2.1}, "rev-vdW-DF2 against r²SCAN+rVV10": {"on_each_member's_sign": {"agree": 2, "disagree": 0}, "on_each_pair's_order": {"agree": 1, "disagree": 0}, "mean_difference": 0.455, "mean_absolute_difference_as_percent_of_the_mean_size": 15.2, "mean_absolute_difference_in_changes_between_members_as_percent_of_their_mean_size": 15.0}}}, {"quantity": "the change of the work function, in eV", "methods_and_checks": ["r²SCAN+rVV10, on the lowest structures that a search on learned potentials and DFT's relaxations found. A mean or a change counts from the starting surface. The cell keeps the untreated lattice, so a modified layer can be strained. Energies have no zero-point, thermal or spin–orbit terms, and none is a barrier. Against measurements, r²SCAN+rVV10 overbound atoms on metals by a mean 12% of their bonds (28% for halogens), where RPBE erred by 5%, and its shifts of levels were off by 38%. Both missed our marks."], "members": [{"member": "F", "note": "Its own record lists a doubt.", "r²SCAN+rVV10": 1.19, "RPBE": 1.06, "rev-vdW-DF2": 1.08}, {"member": "Cl", "r²SCAN+rVV10": 0.28, "RPBE": 0.25, "rev-vdW-DF2": 0.18}], "agreement": {"margin": 0.03, "RPBE against r²SCAN+rVV10": {"on_each_member's_sign": {"agree": 2, "disagree": 0}, "on_each_pair's_order": {"agree": 1, "disagree": 0}, "mean_difference": -0.08, "mean_absolute_difference_as_percent_of_the_mean_size": 10.9, "mean_absolute_difference_in_changes_between_members_as_percent_of_their_mean_size": 11.0}, "rev-vdW-DF2 against r²SCAN+rVV10": {"on_each_member's_sign": {"agree": 2, "disagree": 0}, "on_each_pair's_order": {"agree": 1, "disagree": 0}, "mean_difference": -0.105, "mean_absolute_difference_as_percent_of_the_mean_size": 14.3, "mean_absolute_difference_in_changes_between_members_as_percent_of_their_mean_size": 1.1}}}, {"quantity": "the energy to take off Co(g), in eV", "methods_and_checks": ["r²SCAN+rVV10. Each value is one local removal from the lowest structure that a search found, with ligands from within 5 Å. What stays behind was only relaxed, so a value is an upper bound, and can jump by several eV between members with the atom that was within reach and how well its hole heals. All the methods share those structures, so their agreement doesn't make such a jump a trend in etching. None has been checked against a measurement. The cell keeps the untreated lattice, so a modified layer can be strained. Energies have no zero-point, thermal or spin–orbit terms, and none is a barrier."], "members": [{"member": "F", "note": "Bonds cut: 9 Co–Co and 1 Co–F. Its own record lists a doubt.", "r²SCAN+rVV10": 5.65, "RPBE": 4.82, "rev-vdW-DF2": 5.88}, {"member": "Cl", "note": "Bonds cut: 9 Co–Co and 1 Co–Cl. Its own record lists a doubt.", "r²SCAN+rVV10": 5.39, "RPBE": 4.78, "rev-vdW-DF2": 5.79}], "agreement": {"margin": 0.03, "all methods": {"on_each_member's_sign": {"agree": 2, "disagree": 0}, "on_each_pair's_order": {"agree": 1, "disagree": 0}}, "RPBE against r²SCAN+rVV10": {"on_each_member's_sign": {"agree": 2, "disagree": 0}, "on_each_pair's_order": {"agree": 1, "disagree": 0}, "mean_difference": -0.72, "mean_absolute_difference_as_percent_of_the_mean_size": 13.0, "mean_absolute_difference_in_changes_between_members_as_percent_of_their_mean_size": 84.6}, "rev-vdW-DF2 against r²SCAN+rVV10": {"on_each_member's_sign": {"agree": 2, "disagree": 0}, "on_each_pair's_order": {"agree": 1, "disagree": 0}, "mean_difference": 0.315, "mean_absolute_difference_as_percent_of_the_mean_size": 5.7, "mean_absolute_difference_in_changes_between_members_as_percent_of_their_mean_size": 65.4}}}, {"quantity": "the energy to take off CoX₂(g), in eV", "methods_and_checks": ["r²SCAN+rVV10. Each value is one local removal from the lowest structure that a search found, with ligands from within 5 Å. What stays behind was only relaxed, so a value is an upper bound, and can jump by several eV between members with the atom that was within reach and how well its hole heals. All the methods share those structures, so their agreement doesn't make such a jump a trend in etching. None has been checked against a measurement. The cell keeps the untreated lattice, so a modified layer can be strained. Energies have no zero-point, thermal or spin–orbit terms, and none is a barrier."], "members": [{"member": "F", "note": "Bonds cut: 9 Co–Co and 5 Co–F. It had 1 of its 2 ligands, and took 1 from other atoms. With the rest in its lowest known form it would be 4.37 eV in r²SCAN+rVV10. Its own record lists a doubt.", "r²SCAN+rVV10": 4.7, "RPBE": 2.7, "rev-vdW-DF2": 4.22}, {"member": "Cl", "note": "Bonds cut: 9 Co–Co and 6 Co–Cl. It had none of its 2 ligands, and took 2 from other atoms. Its own record lists a doubt.", "r²SCAN+rVV10": 3.07, "RPBE": 0.84, "rev-vdW-DF2": 2.96}], "agreement": {"margin": 0.03, "all methods": {"on_each_member's_sign": {"agree": 2, "disagree": 0}, "on_each_pair's_order": {"agree": 1, "disagree": 0}}, "RPBE against r²SCAN+rVV10": {"on_each_member's_sign": {"agree": 2, "disagree": 0}, "on_each_pair's_order": {"agree": 1, "disagree": 0}, "mean_difference": -2.12, "mean_absolute_difference_as_percent_of_the_mean_size": 54.4, "mean_absolute_difference_in_changes_between_members_as_percent_of_their_mean_size": 14.1}, "rev-vdW-DF2 against r²SCAN+rVV10": {"on_each_member's_sign": {"agree": 2, "disagree": 0}, "on_each_pair's_order": {"agree": 1, "disagree": 0}, "mean_difference": -0.295, "mean_absolute_difference_as_percent_of_the_mean_size": 7.6, "mean_absolute_difference_in_changes_between_members_as_percent_of_their_mean_size": 22.7}}}, {"quantity": "the energy to take off CoX₃(g), in eV", "methods_and_checks": ["r²SCAN+rVV10. Each value is one local removal from the lowest structure that a search found, with ligands from within 5 Å. What stays behind was only relaxed, so a value is an upper bound, and can jump by several eV between members with the atom that was within reach and how well its hole heals. All the methods share those structures, so their agreement doesn't make such a jump a trend in etching. None has been checked against a measurement. The cell keeps the untreated lattice, so a modified layer can be strained. Energies have no zero-point, thermal or spin–orbit terms, and none is a barrier."], "members": [{"member": "F", "note": "Bonds cut: 9 Co–Co and 8 Co–F. It had 1 of its 3 ligands, and took 2 from other atoms. With the rest in its lowest known form it would be 5.20 eV in r²SCAN+rVV10. Its own record lists a doubt.", "r²SCAN+rVV10": 5.58, "RPBE": 3.05, "rev-vdW-DF2": 4.79}, {"member": "Cl", "note": "Bonds cut: 9 Co–Co and 7 Co–Cl. It had 2 of its 3 ligands, and took 1 from other atoms. With the rest in its lowest known form it would be 4.38 eV in r²SCAN+rVV10. Its own record lists a doubt.", "r²SCAN+rVV10": 4.52, "RPBE": 1.64, "rev-vdW-DF2": 4.11}], "agreement": {"margin": 0.03, "all methods": {"on_each_member's_sign": {"agree": 2, "disagree": 0}, "on_each_pair's_order": {"agree": 1, "disagree": 0}}, "RPBE against r²SCAN+rVV10": {"on_each_member's_sign": {"agree": 2, "disagree": 0}, "on_each_pair's_order": {"agree": 1, "disagree": 0}, "mean_difference": -2.71, "mean_absolute_difference_as_percent_of_the_mean_size": 53.6, "mean_absolute_difference_in_changes_between_members_as_percent_of_their_mean_size": 33.0}, "rev-vdW-DF2 against r²SCAN+rVV10": {"on_each_member's_sign": {"agree": 2, "disagree": 0}, "on_each_pair's_order": {"agree": 1, "disagree": 0}, "mean_difference": -0.6, "mean_absolute_difference_as_percent_of_the_mean_size": 11.9, "mean_absolute_difference_in_changes_between_members_as_percent_of_their_mean_size": 35.8}}}]}